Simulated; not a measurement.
{"formula": "Sc3Zr2In", "space_group": "Pmc2_1", "property": "magnetic moments under pressure", "method": {"name": "r²SCAN, from cells of slightly less and more volume with the shape and atoms relaxed, at 0 K", "program": "dft", "known_error": "In our tests of r²SCAN on three strongly magnetic metals, the net moment's fall with pressure was within 12% of the measured one in two of them, but three times too small in YFe₂, and in 29 crystals whose d ln m/d ln V was 1 or more, another meta-GGA found no magnetic order in half, and typically differed by a factor of two in the rest."}, "caution": "The crystal's structure or ground state is in some doubt; see the notes after the results.", "values": {"log_moment_slope_with_log_volume": -0.17, "hydrostatic_bulk_modulus_GPa": 73.9}, "structure": {"cell": {"a": 4.98, "b": 9.625, "c": 5.879}, "sites": [["Sc", "2a", 0, 0.074, 0], ["Sc", "2a", 0, 0.2562, 0.4375], ["Sc", "2b", 0.5, 0.4168, 0.2521], ["Zr", "2a", 0, 0.4217, 0.9417], ["Zr", "2b", 0.5, 0.2477, 0.783], ["In", "2b", 0.5, 0.086, 0.3072]], "relaxed_in": "r²SCAN", "starting_structure": "a calculated one from the Alexandria database"}, "ground_state": {"method": "r²SCAN", "program": "dft", "energy_above_hull_meV_per_atom": 106, "magnetic_order": "antiferromagnetic", "kind_of_order_is_decided_in_this_method": false}, "notes_on_the_results": {"notes": ["With 2% less and more volume (steps of 0.02 in ln V), and the shape and atoms relaxed, in the same magnetic order, the pressure changes by +1.53 and −1.42 GPa, which is a bulk modulus of 73.9 GPa. Each 1% of volume changes a by 0.28%, b by 0.34% and c by 0.38%.", "The integral of the spin density's size, which is 0.11 μB per atom, changes by +0.36% when squeezed and by −0.32% when stretched, so d ln m/d ln V is −0.17.", "The remaining notes are on the crystal's structure and ground state.", "The magnetic order is undecided, since the lowest states are too close to rank with confidence. DFT often gives a metal weak moments that the real one lacks, so this one's may not be real."]}, "run_times": {"this_property": ["r²SCAN relaxation in a fixed cell, 7 runs (24 atoms, 168 k-points, spin-polarised): from 2.5 min (1 step) to 9.8 min (5 steps) on 16 vCPUs, summing to 52 min."]}}